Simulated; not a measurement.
{"formula": "SrCeTi2O6", "space_group": "I-42m", "property": "orbital make-up of the electronic states", "method": {"name": "r²SCAN+U (U = 1 eV on Ce and 1.4 eV on Ti), with Löwdin's projections of the states", "program": "dft", "known_error": "We haven't tested it with a U on an f shell, and without a U another choice of orbitals often changes a share by 10 to 60% of itself, and typically moves a centre by 0.1 eV, or by 0.3 for an early metal's d and 0.7 for a metal's p."}, "notes": ["The DFT code projects the states on free atoms' orbitals, made orthogonal by Löwdin's method, and our own script averages over energy, so counts and shares are approximate.", "A shell's centre is the mean energy of the middle 80% of its filled states, over all its element's atoms, and its marks are the means around their 10% and 90% points. Its count includes its share of the bonds, so a formally empty shell has one too.", "What a shell has below the lowest energy that is counted, as in the 2s bands of N, O and F, is left out, so its count can be short.", "Energies are from the Fermi level, and states are counted down to −12 eV. A shell may have gaps between its marks, so its centre is a mean and needn't be a level. Weight in a distant band can pull a mark far out, and the centre too.", "The U lowers the filled states of the shell that it acts on and raises the empty ones, so these figures depend on its size.", "Densities of states are of both spins, and are converged to about 5%, except beside narrow peaks and in dips. Those at the Fermi level are averaged over about 0.1 eV, so beside a steep edge they take in its tail.", "The rest of the states lies in shells that aren't named, such as most elements' outer s, or in no orbital, as between the atoms. Most metals' empty p shells aren't projected on, so their neighbours' counts and shares take in part of that weight.", "The empty d shell of Sr is projected on for the shares, and not for the counts.", "The d shells of Sr and Ce are wide enough to take in part of the neighbours' states, so their weight in the filled states and at the Fermi level can be too high.", "These states are calculated without spin–orbit coupling, which would split Ce 4f.", "The remaining notes are on the crystal's structure and ground state.", "r²SCAN+U can choose the wrong magnetic order, or give one to a crystal that really has none."], "caution": "The crystal's structure or ground state is in some doubt; see the notes after the results.", "values": {"filled_shells": {"Ce 5d": {"electrons_per_atom": 1.1, "centre_eV": -6.18, "lower_mark_eV": -7.4, "upper_mark_eV": -4.4}, "Ce 4f": {"electrons_per_atom": 1.2, "centre_eV": -1.99, "lower_mark_eV": -4.9, "upper_mark_eV": -1.7}, "Ti 3d": {"electrons_per_atom": 2.1, "centre_eV": -5.44, "lower_mark_eV": -7.4, "upper_mark_eV": -0.3}, "O 2p": {"electrons_per_atom": 5.0, "centre_eV": -5.64, "lower_mark_eV": -7.3, "upper_mark_eV": -4.1}}, "states_at_the_fermi_level_per_eV_per_atom": 0.22, "mean_states_per_eV_per_atom_in_ranges_from_the_fermi_level": {"−1.5 to 0 eV": 0.067, "−0.3 to 0 eV": 0.18, "0 to 0.3 eV": 1.1, "0 to 1.5 eV": 1.29}, "shares_at_the_fermi_level_percent": {"Ti 3d": 78, "O 2p": 9, "Ce 4f": 8, "Ce 5d": 3, "Sr 4d": 1, "the rest": 1}, "states_at_the_fermi_level_per_eV_per_atom_of_its_element": {"Sr 4d": 0.018, "Ce 5d": 0.054, "Ce 4f": 0.18, "Ti 3d": 0.85, "O 2p": 0.032}}, "structure": {"cell": {"a": 5.507, "c": 7.944}, "sites": [["Sr", "2a", 0, 0, 0], ["Ce", "2b", 0, 0, 0.5], ["Ti", "4d", 0, 0.5, 0.25], ["O", "4c", 0, 0.5, 0], ["O", "8i", 0.2024, 0.2024, 0.2573]], "relaxed_in": "r²SCAN+U (U = 1 eV on Ce and 1.4 eV on Ti)", "starting_structure": "a calculated one, made by putting other elements into a structure from the Materials Project or the Crystallography Open Database and relaxing it with the learned potential PET-OMat"}, "ground_state": {"method": "r²SCAN+U", "program": "dft", "energy_above_hull_meV_per_atom": 19, "magnetic_order": "ferrimagnetic"}, "notes_on_the_results": {"notes": ["Within 1.5 eV of the Fermi level the density of states, per eV and atom and averaged over about 0.1 eV, is highest (2.32) at +1.10 eV. It stays above half of that from +0.83 to +1.48 eV. Unaveraged, it is under 0.002, as in a gap or a very light band, from about −1.68 to −0.78 eV.", "The remaining notes are on the crystal's structure and ground state.", "Another structure of this formula, one built by analogy with a form of CaPrTi₂O₆, in space group Pc, lies 14 meV per atom below the crystal.", "The Ti ions lie on a symmetry axis and, by a rough count from the net moment, may have their d level partly filled, and no run started from a Jahn–Teller distortion that alternates from ion to ion. So r²SCAN+U could have missed a gap that needs such a distortion, or an order of the orbitals or charges.", "The electrons with a U may settle in several states, and this is the lowest that a search found in this cell.", "The crystal comes out as a metal with its U, which suits insulators: a U favours moments, and an order of charges or orbitals that would open a gap can be missed."]}, "run_times": {"this_property": ["r²SCAN+U single point with density of states, 2 runs (10 atoms, 9×9×9 k-mesh, 17×17×17 k-mesh for the density of states, spin-polarised): 1.7 to 1.8 min each on 16 vCPUs (Intel Xeon).", "Of these, the runs added for the analysis of the shells (methods run: r²SCAN+U) used 29 vCPU-minutes.", "Of these, the runs added for the analysis of the Fermi level (methods run: r²SCAN+U) used 28 vCPU-minutes.", "A calculation may also rest on runs that weren't added for it."]}}